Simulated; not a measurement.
{"formula": "V2Ni4Pt3", "space_group": "C2/m", "property": "Bader charges", "method": {"name": "r²SCAN, with Bader's analysis of the density", "program": "our DFT code", "known_error": "In our tests on over 100 crystals, our DFT code's and VASP's mean charges of an element differed by 0.01 e in the median, and by about 0.3 e at most, in perchlorates, where our DFT code's match a calculation with all the electrons."}, "notes": ["Sites are numbered by element in the order of the structure's list, and are given only where an element's atoms differ by 0.05 e or more.", "A Bader charge is not an oxidation state: in a salt it's usually smaller, and in an alloy it also counts how the atoms share the space.", "Our own script averages the atoms' charges, and gives any maximum of the density on a bond between two like atoms of a non-metal or metalloid to those atoms.", "Electrons between the atoms, as in an electride, count as an atom's unless the density has a maximum there.", "The values leave out spin–orbit coupling."], "values": {"mean_charges_e": {"V": 1.3, "Ni": -0.04, "Pt": -0.81}, "charges_of_unlike_sites_e": {"Ni1": 0.02, "Ni2": -0.1, "Pt1": -0.99, "Pt2": -0.72}, "mean_basin_volumes_Å3": {"V": 9.0, "Ni": 11.0, "Pt": 17.1}}, "structure": {"cell": {"a": 8.274, "b": 3.656, "c": 7.919, "beta": 109.01}, "sites": [["V", "4i", 0.3305, 0, 0.7775], ["Ni", "4i", 0.0051, 0, 0.6821], ["Ni", "4i", 0.3318, 0, 0.1031], ["Pt", "2a", 0, 0, 0], ["Pt", "4i", 0.3311, 0, 0.4326]], "relaxed_in": "r²SCAN", "starting_structure": "a calculated one from the Alexandria database"}, "ground_state": {"method": "r²SCAN", "program": "our DFT code", "energy_above_hull_meV_per_atom": 47, "magnetic_order": "none"}, "run_times": {"this_property": ["Our DFT code, r²SCAN single point with Bader charges (9 atoms, 800 k-points): 24 s on 16 vCPUs (AMD EPYC)."]}}